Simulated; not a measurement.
{"formula": "Ba8IrPt3", "space_group": "R-3m", "property": "one free layer's structure and bands, and the energy to peel it off the crystal", "method": {"name": "r²SCAN+rVV10", "program": "dft", "known_error": "In our tests its exfoliation energies lay within the wide scatter of measurements for three crystals and 35% under the one measurement for a fourth, and of gapless layers only graphene has been compared, whose work function it put 0.3 eV too low."}, "notes": ["The layer's values leave out spin–orbit coupling.", "The layer was relaxed with about 14 Å of vacuum between its images, keeping its symmetry, and wasn't tested for distortions or unstable vibrations. Its cell is converged to about 0.3% by its stress, with any steps made between relaxations in fixed cells.", "The space group and the ground state are the bulk crystal's, as are the sizes of the errors in the later notes, though their warnings about the method hold for the layer too."], "caution": "Some of these results are doubtful; see the notes after them.", "values": {"exfoliation_energy_meV_per_Å2": 31.9, "exfoliation_energy_meV_per_atom": 190, "layer_band_gap_eV": 0.0, "layer_states_at_fermi_level_per_eV_per_atom": 0.99, "layer_work_function_eV": 2.31, "layer_magnetic_order": "none", "layer_thickness_between_outermost_nuclei_Å": 3.23, "layer_strain_when_freed_percent": 0.0, "layer_spacing_in_the_crystal_Å": 7.32, "shortest_contact_between_layers_Å": 4.78}, "structure": {"free_layer": {"layer_group_in_its_standard_setting": "p-3m1", "cell": {"a": 9.096, "b": 9.096, "gamma": 120.0}, "columns": ["element", "x", "y", "height_Å"], "atoms": [["Ba", 0.1622, 0.3244, -1.614], ["Ba", 0.1622, 0.8378, -1.614], ["Ba", 0.6756, 0.8378, -1.614], ["Ba", 0.6667, 0.3333, -1.609], ["Ba", 0.3333, 0.6667, 1.609], ["Ba", 0.3244, 0.1622, 1.614], ["Ba", 0.8378, 0.1622, 1.614], ["Ba", 0.8378, 0.6756, 1.614], ["Ir", 0.0, 0.0, 0.0], ["Pt", 0.0, 0.5, 0.0], ["Pt", 0.5, 0.0, 0.0], ["Pt", 0.5, 0.5, 0.0]], "relaxed_in": "r²SCAN+rVV10"}, "bulk_crystal": {"cell": {"a": 9.096, "c": 21.957}, "sites": [["Ba", "6c", 0, 0, 0.2589], ["Ba", "18h", 0.1622, 0.8378, 0.0748], ["Ir", "3a", 0, 0, 0], ["Pt", "9e", 0.5, 0, 0]], "relaxed_in": "r²SCAN+rVV10", "starting_structure": "a calculated one from the Alexandria database"}}, "ground_state": {"method": "r²SCAN+rVV10", "program": "dft", "energy_above_hull_meV_per_atom": 21, "magnetic_order": "none"}, "notes_on_the_results": {"notes": ["Those differ slightly, which adds to the error of any difference between the runs, and can by itself fail a check.", "The shortest contact between the crystal's layers is Ba–Ba, which may be partly a chemical bond, unlike those in the van der Waals crystals of our tests."]}, "run_times": {"this_property": ["r²SCAN+rVV10 single point, 8 runs (12 atoms, 324 k-points): 14 to 44 s each on 16 vCPUs (AMD EPYC), summing to 3.9 min.", "r²SCAN+rVV10 single point, 2 runs (12 atoms, 36 k-points, cell with vacuum): 56 to 67 s each on 4 vCPUs (AMD EPYC).", "r²SCAN+rVV10 single point, 2 runs (12 atoms, 36 k-points, spin-polarised, cell with vacuum): 68 s to 1.8 min each on 16 vCPUs (AMD EPYC).", "r²SCAN+rVV10 relaxation in a fixed cell (12 atoms, 36 k-points, cell with vacuum, 4 steps): 66 s on 16 vCPUs (AMD EPYC).", "r²SCAN+rVV10 single point with band energies (12 atoms, 36 k-points, bands at 51 k-points, cell with vacuum): 50 s on 16 vCPUs (AMD EPYC).", "Together these used 2.5 vCPU-hours."]}}